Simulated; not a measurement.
{"formula": "EuHfGe2O7", "space_group": "C2", "property": "relaxed structure and formation energy", "method": {"name": "r²SCAN", "program": "dft", "known_error": "On oxides and halides in our tests, it missed measured formation enthalpies by 0.07 eV per atom and volumes by 1% on average. Its competing phases and elements may have used any of our builds. Put on one zero, their energies agreed within 0.13 meV per atom in nine of ten, but about one magnetic run in fifty ended in another state."}, "notes": ["A learned potential took the relaxation's first steps, and DFT finished it. No distortion of lower symmetry was looked for, except any that an order of spins or orbitals brings, so the crystal may be unstable against one.", "The values with spin–orbit coupling rest on a further run, with no atom moved and the spins started along c. All the others leave it out.", "The hull is built from a list of measured and predicted phases of these elements, in the same method. Most of those were relaxed by a learned potential and then loosely by DFT, which in a few left the potential's cell as it was.", "In our tests the cohesive energies of 22 transition metals missed by 0.4 eV per atom on average, and a compound carries its elements' errors in proportion.", "A label such as O1 counts that element's sites, in the structure's order.", "Our list of phases has no other structure of this formula, so none was compared.", "r²SCAN can make the volume of a compound of divalent Eu 5% too small.", "r²SCAN can choose the wrong magnetic order in a metal."], "caution": "Some of these results are doubtful; see the notes after them.", "structure": {"cell": {"a": 7.178, "b": 8.823, "c": 4.856, "beta": 100.32}, "sites": [["Eu", "2a", 0, 0, 0], ["Hf", "2a", 0, 0.595, 0], ["Ge", "4c", 0.2169, 0.2716, 0.4267], ["O", "2b", 0, 0.1935, 0.5], ["O", "4c", 0.1208, 0.778, 0.2632], ["O", "4c", 0.1787, 0.4395, 0.2335], ["O", "4c", 0.2173, 0.6272, 0.7838]], "relaxed_in": "r²SCAN", "before_relaxation": {"source": "a calculated one from the Open Quantum Materials Database", "space_group": "C2", "cell": {"a": 7.114, "b": 8.748, "c": 4.838, "beta": 100.49}, "sites": [["Eu", "2a", 0, 0, 0], ["Hf", "2a", 0, 0.5954, 0], ["Ge", "4c", 0.219, 0.2723, 0.4268], ["O", "2b", 0, 0.1922, 0.5], ["O", "4c", 0.1155, 0.7816, 0.2601], ["O", "4c", 0.1822, 0.4419, 0.2312], ["O", "4c", 0.2206, 0.6245, 0.7874]]}}, "values": {"formation_energy_eV_per_atom": -2.658, "energy_above_hull_meV_per_atom": 23, "cohesive_energy_eV_per_atom": 5.95, "band_gap_eV": 0.0, "states_at_fermi_level_per_eV_per_atom": null, "unenhanced_sommerfeld_coefficient_mJ_per_K2_per_mol_of_atoms": null, "density_g_per_cm3": 6.45, "volume_Å3_per_atom": 13.75, "magnetic_order": "ferromagnetic", "kind_of_order_is_decided_in_this_method": false, "net_moment_μB_per_formula_unit": 6.98, "formation_energy_with_spin_orbit_eV_per_atom": -2.656, "band_gap_with_spin_orbit_eV": 0.0, "states_at_fermi_level_with_spin_orbit_per_eV_per_atom": null, "dimensions_of_bonding": 3, "is_polar": true, "nearest_neighbours_Å": {"Ge–O": 1.73, "Hf–O": 2.05, "Eu–O": 2.39}, "neighbours": {"Eu": "8 O (4 at 2.39 to 2.41 and 4 at 2.80 to 2.97 Å)", "Hf": "6 O (2 at 2.05, 2 at 2.07 and 2 at 2.14 Å) [HfO₆ octahedron, angles 82 to 105°]", "Ge": "4 O (1 at 1.73, 2 at 1.75 and 1 at 1.80 Å) [GeO₄ tetrahedron, angles 100 to 117°]", "O1": "2 Ge at 1.80 Å (135° apart) and 2 Eu at 2.97 Å", "O2 and O4": "1 Ge at 1.73 to 1.75 Å, 1 Hf at 2.05 to 2.14 Å (Ge–O–Hf 129 to 135°) and 1 Eu at 2.39 to 2.41 Å", "O3": "1 Ge at 1.75 Å, 1 Hf at 2.07 Å (Ge–O–Hf 151°) and 1 Eu at 2.80 Å"}, "shortest_distances_of_other_pairs_Å": {"Ge–Ge": 3.32, "Eu–Ge": 3.36, "Hf–Ge": 3.5, "Eu–Hf": 3.57}, "lowest_mixture_of_other_formulas": [{"formula": "HfGeO4", "space_group": "I4_1/a", "share_of_atoms": 0.545, "formation_energy_eV_per_atom": -2.828, "structure_is_from": "the Materials Project"}, {"formula": "Eu5Ge3O13", "space_group": "P6_3/m", "share_of_atoms": 0.382, "formation_energy_eV_per_atom": -2.723, "structure_is_by_analogy": true}, {"formula": "GeO2", "space_group": "P4_2/mnm", "share_of_atoms": 0.054, "formation_energy_eV_per_atom": -1.818, "structure_is_from": "the Materials Project"}, {"formula": "Ge", "share_of_atoms": 0.018}], "energy_above_that_mixture_meV_per_atom": 23}, "notes_on_the_results": {"notes": ["Through its 8 O, Eu shares edges with 3 Hf and 2 Ge, and corners with 2 Eu and 6 Ge. Through its 6 O, Hf shares edges with 3 Eu, and corners with 6 Ge. Through its 4 O, Ge shares an edge with 1 Eu, and corners with 3 Eu, 3 Hf and 1 Ge (Ge–O–Ge 135°).", "The formation energy is relative to distorted bcc Eu (antiferromagnetic in r²SCAN), hcp Hf, diamond Ge and O₂ molecules.", "The relaxed crystal is itself among the listed phases, one from OQMD.", "Going by its formulas, the lowest mixture of competing phases holds more trivalent Eu than the crystal does. r²SCAN binds that ion too weakly, and so puts the crystal too low against that mixture.", "The magnetic order is undecided, since the lowest states are too close to rank with confidence.", "It has no gap, as the valence and conduction bands overlap, by at least 0.14 eV. r²SCAN puts europium's filled 4f states too high, which often closes a gap, and then makes its magnetic order unreliable. In that functional the crystal's electrons nearly fill whole bands, so the real one may well be a semiconductor.", "With spin–orbit coupling it has no gap, as the valence and conduction bands, of both spins together, overlap by at least 0.09 eV. Without it there is none, as they overlap by at least 0.05 eV. The two overlaps come from different k-points, so a change in them needn't all be the coupling's.", "No value is given for the states at the Fermi level or the Sommerfeld coefficient, since the states vary too steeply with energy there for an average to describe them."]}, "run_times": {"relaxation_and_ground_state": ["The learned potential PET-OMat, first guess at the structure, which DFT may not use (11 atoms): 15 s on 4 vCPUs (AMD EPYC).", "r²SCAN single point, 2 runs (11 atoms, spin-polarised): 23 s (75 k-points) and 49 s (128 k-points, light settings) on 4 vCPUs (Intel Xeon).", "r²SCAN single point, 7 runs (spin-polarised): from 22 s (22 atoms, 4×4×4 k-mesh, light settings) to 2.2 min (22 atoms, 320 k-points) on 16 vCPUs (Intel Xeon), summing to 5.6 min.", "r²SCAN relaxation (11 atoms, 288 k-points, spin-polarised, 6 steps): 70 s on 16 vCPUs (Intel Xeon).", "r²SCAN single point with band energies, 3 runs (11 atoms, 640 k-points, spin-polarised): from 19 s (bands at 8 k-points) to 71 s (bands at 419 k-points) on 16 vCPUs, summing to 2.7 min.", "r²SCAN single point with density of states (11 atoms, 128 k-points, 1,024-point k-mesh for the density of states, spin-polarised): 50 s on 16 vCPUs (Intel Xeon).", "r²SCAN+SOC single point with density of states (11 atoms, 128 k-points, 1,024-point k-mesh for the density of states): 2.6 min on 16 vCPUs (Intel Xeon).", "r²SCAN+SOC single point with band energies (11 atoms, 128 k-points, bands at 15 k-points): 59 s on 16 vCPUs (Intel Xeon).", "Together these used 3.8 vCPU-hours."]}}